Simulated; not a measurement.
{"formula": "MgCrSiO5", "space_group": "C2/c", "property": "effective masses", "method": {"name": "r²SCAN+U without spin–orbit coupling or phonons, as the bare bands' conductivity masses, averaged over each edge's carriers at 300 K", "program": "The DFT code and BoltzTraP2 26.3.1", "known_error": "We have no test on magnets, whose masses depend strongly on the functional and the U."}, "notes": ["A carrier's mass is the harmonic mean over directions.", "The distance to the next band is the least at one k-point, among the states within 0.1 eV of the edge.", "The moments are held in their order, which a real crystal may have lost at 300 K. Another order, even of nearly the same energy, can halve or double a heavy mass.", "Values are capped at 50 mₑ. A heavier mass is only rough, and the interpolation's noise can make it far too light.", "These masses can depend strongly on the U, and with the same U two codes differed by a quarter in one of our tests. Real carriers in such a crystal may hop as small polarons, which are left out.", "The remaining notes are on the crystal's structure and ground state.", "r²SCAN+U can choose the wrong magnetic order, or give one to a crystal that really has none."], "caution": "Some of these results are doubtful; see the notes after them.", "values": {"electron_mass_mₑ": 1.2, "electron_masses_by_direction_mₑ": {"at 6° from c": 0.54, "at 6° from the normal to the bc plane": 1.4, "along b": "over 50"}, "electron_density_of_states_mass_mₑ": 2.2, "effective_density_of_conduction_states_at_300_K_per_cm3": 8e+19, "distance_to_the_next_conduction_band_of_its_spin_eV": 1.41, "hole_mass_mₑ": 2.0, "hole_masses_by_direction_mₑ": {"along c": 0.75, "normal to the bc plane": 12, "along b": 20}, "hole_density_of_states_mass_mₑ": 6.8, "effective_density_of_valence_states_at_300_K_per_cm3": 4.4e+20, "distance_to_the_next_valence_band_of_its_spin_eV": 0.0}, "structure": {"cell": {"a": 6.296, "b": 8.314, "c": 6.816, "beta": 114.25}, "sites": [["Mg", "4e", 0, 0.3288, 0.25], ["Cr", "4a", 0, 0, 0], ["Si", "4e", 0, 0.6787, 0.25], ["O", "4e", 0, 0.0837, 0.25], ["O", "8f", 0.1219, 0.2124, 0.6275], ["O", "8f", 0.181, 0.4484, 0.9172]], "relaxed_in": "r²SCAN+U (U = 1 eV on Cr)", "starting_structure": "a calculated one from the Alexandria database"}, "ground_state": {"method": "r²SCAN+U", "program": "dft", "energy_above_hull_meV_per_atom": 97, "magnetic_order": "antiferromagnetic", "kind_of_order_is_decided_in_this_method": false}, "notes_on_the_results": {"notes": ["Electrons: 0.54 mₑ at 6° from c, 1.42 at 6° from the normal to the bc plane and 150 along b, with a harmonic mean of 1.17. Their density-of-states mass, with all bands and valleys, is 2.17 mₑ. At the edge's own wavevector, the next band of its spin lies 1.57 eV higher. Among the states within 0.1 eV of the edge, that vertical distance falls to about 1.41 eV.", "The gap of these bands, 0.24 eV, is well under HSE06's, 1.59, but HSE06 can overstate the gaps of such compounds, so either may be the nearer.", "The real crystal may be a metal, without these band edges.", "The magnetic cell is twice as large as the crystal's primitive cell. That folds the bands, so the next band can be the same one, brought from another wavevector.", "The remaining notes are on the crystal's structure and ground state.", "The magnetic order is undecided, since the lowest states are too close to rank with confidence.", "The gap depends on the order: in r²SCAN+U and on the same k-points, another state, with a net moment of 2.0 μB per formula unit, has a gap that is 0.13 eV narrower.", "In our tests on oxides of tetravalent or pentavalent Cr, so narrow a gap in r²SCAN with a U was typically a quarter of HSE06's. So it may be several times too narrow, though the only one that we could set against measurement was too wide."]}, "run_times": {"this_property": ["r²SCAN+U single point with band energies, 7 runs (32 atoms, 144 k-points, spin-polarised): from 29 s (bands at 1 k-point) to 89 s (bands at 320 k-points) on 16 vCPUs (AMD EPYC), summing to 6.9 min.", "BoltzTraP2, band interpolation and Boltzmann transport (32 atoms, 10 bands, 687 irreducible k-points): 33 s on 4 vCPUs (AMD EPYC).", "Together these used 1.9 vCPU-hours."]}}